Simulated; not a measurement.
{"property": "core-level binding energies and their shifts (XPS)", "surface": "amorphous SiO₂ with 4.1 OH per nm²", "species": "What this step leaves on the surface.", "step": "Condensation, on amorphous SiO₂ with 4.1 OH per nm²: first BCl₃ binds at O–H and loses Cl as HCl; then H₂O replaces the grafted group's Cl with OH, releasing HCl (twice); and in this step the grafted group loses OH as H₂O to another O–H", "equation": "O–H* + O–B(OH)₂* → (O)₂B(OH)* + H₂O", "notation": "A star marks what is bound to the surface. The atoms before a grafted atom count the surface's hydrogens that its ligands have taken, and it may be bonded to more.", "molecules": ["BCl₃, boron trichloride", "H₂O, water"], "structure_from": "r²SCAN+rVV10 in our DFT code relaxed it, after a search with a learned potential. In that functional the step's energy is +0.15 eV, where a negative one is downhill. That doesn't show that the step occurs, and the product may have lower forms.", "series": ["Core levels after a step on several surfaces: first BCl₃ binds at X–H and loses Cl as HCl; then H₂O replaces the grafted group's Cl with OH, releasing HCl (twice); and in this step the grafted group loses OH as H₂O to another X–H, changing the surface"], "slab": "The slab was cut from a glass that the learned potential PET-MAD-S 1.6 quenched from the melt, and that r²SCAN+rVV10 relaxed to zero stress. Its lower part is held, and the cut bonds there are capped with H or OH. That potential chose which silanols to condense, and annealed the top, and r²SCAN+rVV10 then chose among several forms. Here its cell has 61 O, 29 Si, 11 H and B in all, on 1.45 nm², which makes 0.69 of the added species per nm². This is one patch of 1.5 nm² of one glass, whose sites differ from each other and from other patches'. It has strained small rings, and hollows about 5 Å deep. The clean face is metastable, as a rearranged form of a slab of 101 atoms lies about 1.6 eV lower in r²SCAN+rVV10.", "definition": "A binding energy is the energy that takes one electron out of that atom's core shell, with the other electrons relaxed and the nuclei held, as in the main line of an X-ray photoelectron spectrum (XPS). It counts from the clean face's vacuum level, with the substrate's own lines held where they are on the clean face, as spectra are aligned in practice. A measured spectrum counts from the sample's Fermi level, and so lies several eV lower, so it's the distances between the lines here, the substrate's included, that compare with one. A shift is this line less the other, so that a positive one is a higher binding energy. Its initial-state part is the change in the depth of the shell's Kohn–Sham level without a hole, and its final-state part is the rest, which is negative where the hole is better screened. Satellites, multiplets and vibrations are left out.", "method": "Plane-wave PAW DFT in VASP 6.6.1, in r²SCAN, HSE06 and PBEsol, all on that one structure, with a cutoff of 450 eV, real-space projectors, Gaussian smearing of 0.05 eV, the Γ point, and the Coulomb kernel cut off across the vacuum. The PAW files are O, Si_GW, H and B. Each energy is the difference of two self-consistent total energies, with and without the hole (ΔSCF). The hole is spherical and has no spin, and the rest of the core is frozen. The runs have no spin. The electron leaves the slab. Our own classical correction turns the thin slab, with a hole in every cell, into a thick solid with one hole. It treats the hole as a charge in a layered dielectric (after Komsa and Pasquarello, Phys. Rev. Lett. 110, 095505, 2013), whose permittivity is the slab's own answer to a field in r²SCAN. With a hole the bands' fillings are held, with few or no empty bands, so VASP's warnings of too few bands and of their order are expected. The energy is minimised until a step gains under 3 meV, or for at most 16 steps (twice, if those still gain over 30), in PBEsol from the ground state's orbitals, and then in each other functional from the last one's. That aims at the state which grows out of the ground state, though where the hole pulls an empty level down, electrons can drift into it. Charges are Bader's, from critic2, and count the hole's own. They're only a rough guide to a shift, since a hole makes its atom's basin swell, and the border between two atoms of one element moves easily. So a species' gain of Bader electrons overstates what the hole draws from the slab, most of all where its atom is bonded to the surface. A bond here is a distance within about 0.4 Å of the sum of two covalent radii.", "scale": "The calculation gives only differences, so each functional is made to match one measured line of each element, which no shift depends on: B 1s at 199.98 eV in BCl3 gas (as given by Beach, 1985); O 1s at 539.9 eV in H2O gas (as given by Ozaki et al., 2016); Si 2p3/2 at 107.1 eV in SiH4 gas (our estimate from the 107.3 eV that Ozaki et al., 2016 give for Si 2p, which we take for the doublet's centre).", "known_errors": "Our lab check was on OH, water and small molecules on oxides, half of them on TiO₂. r²SCAN missed 14 measured shifts between two lines of one element in one sample by 0.30 eV on average, or 11% of their mean size (HSE06 by 0.31 eV and PBEsol by 0.29 eV), and by 1.1 at most, and had the right sign in 14 of the 14 of 0.2 eV or more. It missed 4 distances between lines of unlike elements by 0.34 eV on average, or 0.16% (HSE06 by 0.26 eV and PBEsol by 0.53 eV), and by 0.5 at most. That met our own marks. It had no case like this one, with such a species on this sort of substrate, so these values' errors may be larger. On the molecules by which we chose the PAW files, r²SCAN's shifts differed on average from those of all-electron PySCF, whose whole core relaxes, by 0.10 eV for B (3%; 5 molecules; 0.12 eV in the final-state part alone), 0.03 eV for O (2%; 8 molecules; 0.05 eV in the final-state part alone) and 0.18 eV for Si (7%; 6 molecules; 0.11 eV in the final-state part alone). In tests on a few insulators and semiconductors, a line moved by 0.03 eV on average and 0.16 at most with the holes twice as far apart, at the same coverage (21 holes, in PBEsol); by 0.03 eV on average and 0.10 at most with a thicker slab (9 holes, in PBEsol); by 0.01 eV on average and 0.08 at most with a finer k-mesh (15 holes, in PBEsol); by 0.03 eV on average and 0.13 at most with a cutoff of 600 eV and exact projectors (9 holes, in r²SCAN). Between our thin slabs of one compound, the distance of the substrate's own lines from each other varies by up to about 0.4 eV (0.7 in SrTiO₃). No shift of a surface species from a free molecule was checked against measurements, and such a one also has the error of the face's vacuum level. The lines are for this coverage, and include the field of the species in the other cells. In three PBEsol tests outside metals, a quarter of the coverage moved a line by 0.14 to 0.37 eV, or 14 to 27% of the species' change to the vacuum level. A line also depends on its structure: bonds 0.02 Å shorter moved one molecule's Hf 4f by 0.22 eV.", "substrate": {"about": "Its own lines are of a hole on one atom near the clean slab's middle, which is only 5 Å under its outermost atoms, moved by their initial-state shifts to the mean of that element's atoms there.", "binding_energy_eV": {"Si 2p3/2": {"r²SCAN": 108.86, "HSE06": 108.91, "PBEsol": 108.59}, "O 1s": {"r²SCAN": 538.2, "HSE06": 538.17, "PBEsol": 538.16}}, "standard_deviation_of_those_atoms'_levels_in_r²SCAN_eV": {"Si": 0.18, "O": 0.16}, "electronic_permittivity_in_the_slab's_middle_in_r²SCAN": 2.3, "change_of_the_vacuum_level_from_the_clean_face's_in_r²SCAN_eV": 0.22}, "lines": [{"line": "B 1s", "atom": "B1", "which_is": "B in BHO, bonded to O, and to 2 O of the surface", "atoms_like_it_with_itself": 1, "bond_lengths_ang": {"O": [1.36], "surface O": [1.37, 1.39]}, "height_over_the_clean_face's_outermost_heavy_atom_ang": -0.2, "binding_energy_eV": {"r²SCAN": 199.19, "HSE06": 199.12, "PBEsol": 199.1}, "shifts": [{"from": "free BCl3's B bonded to 3 Cl", "eV": {"r²SCAN": -0.79, "HSE06": -0.86, "PBEsol": -0.88}, "initial-state_part_in_r²SCAN_eV": -1.09, "final-state_part_in_r²SCAN_eV": 0.3}], "in_r²SCAN": {"bader_charge_without_and_with_the_hole_e": [2.38, 2.14], "species'_gain_of_bader_electrons_with_the_hole": 0.84, "correction_for_the_hole's_images_already_included_eV": 2.31}}, {"line": "O 1s", "atom": "O2", "which_is": "O in BHO, bonded to H and B", "atoms_like_it_with_itself": 1, "bond_lengths_ang": {"H": [0.97], "B": [1.36]}, "hydrogen_bonds": ["accepted from O, 2.13 Å from the H", "donated to O, 1.88 Å from the H"], "height_over_the_clean_face's_outermost_heavy_atom_ang": 0.4, "binding_energy_eV": {"r²SCAN": 538.85, "HSE06": 538.86, "PBEsol": 538.81}, "shifts": [{"from": "the substrate's own line", "eV": {"r²SCAN": 0.64, "HSE06": 0.69, "PBEsol": 0.65}, "initial-state_part_in_r²SCAN_eV": 0.01, "final-state_part_in_r²SCAN_eV": 0.63}, {"from": "free H2O's O bonded to 2 H", "eV": {"r²SCAN": -1.05, "HSE06": -1.04, "PBEsol": -1.09}, "initial-state_part_in_r²SCAN_eV": 0.86, "final-state_part_in_r²SCAN_eV": -1.91}], "in_r²SCAN": {"bader_charge_without_and_with_the_hole_e": [-1.47, null], "species'_gain_of_bader_electrons_with_the_hole": 0.22, "correction_for_the_hole's_images_already_included_eV": 2.35}}, {"line": "O 1s", "atom": "O3", "which_is": "surface O bonded to Si, and to B of the species", "atoms_like_it_with_itself": 2, "bond_lengths_ang": {"Si": [1.62], "species B": [1.37]}, "height_over_the_clean_face's_outermost_heavy_atom_ang": -0.5, "binding_energy_eV": {"r²SCAN": 538.58, "HSE06": 538.58, "PBEsol": 538.57}, "shifts": [{"from": "the substrate's own line", "eV": {"r²SCAN": 0.37, "HSE06": 0.41, "PBEsol": 0.41}, "initial-state_part_in_r²SCAN_eV": 0.0, "final-state_part_in_r²SCAN_eV": 0.37}], "in_r²SCAN": {"bader_charge_without_and_with_the_hole_e": [-1.6, -0.88], "range_of_the_like_atoms'_initial-state_shifts_from_this_one_eV": [0.0, 0.26], "correction_for_the_hole's_images_already_included_eV": 2.27}}], "agreement_of_the_functionals": {"shifts_whose_sign_they_agree_on": 4, "shifts_whose_sign_they_disagree_on": 0, "their_mean_span": "0.06 eV, or 8% of the shifts' mean size"}, "clean_face's_top_atoms'_binding_energies_in_r²SCAN_eV": ["O bonded to H and Si, 0.0 Å deep: 537.80", "O bonded to H and Si, 0.4 Å deep: 538.92", "O bonded to 2 Si, 2.8 Å deep: 538.15"], "structure": {"about": "In Å, with z along the outward normal. The atoms with lines are numbered, and the rest of the species and the slab's nearest atoms follow.", "cell_ang": [[12.048, 0.0, 0.0], [-0.184, 12.041, 0.0], [0.0, 0.0, 21.0]], "atoms": ["B1 0.00 0.00 0.00", "O2 0.10 -1.19 0.64", "O3 1.14 0.72 -0.23", "H -0.77 -1.60 0.77", "O -1.24 0.46 -0.43", "Si 1.28 2.04 -1.17", "O -2.56 -1.83 0.21", "H -2.54 -0.88 0.03", "H 1.28 -2.94 0.34", "O -0.19 2.70 -1.31", "O 1.81 1.56 -2.64", "O 2.31 3.12 -0.52", "Si -1.57 1.83 -1.26", "Si -2.50 -2.78 -1.11", "O -1.13 -3.65 -1.11", "O 1.36 -3.78 -0.14", "Si 0.44 -3.91 -1.45"]}, "run_times": ["the ground state of a slab in VASP, in PBEsol and then r²SCAN and then HSE06, with its answer to a field (102 atoms): 791 s on 16 vCPUs (AMD EPYC).", "a core hole of a slab in VASP, in PBEsol and then r²SCAN and then HSE06, 3 runs (102 atoms): 361 to 502 s each on 16 vCPUs (AMD EPYC)."]}